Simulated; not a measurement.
{"formula": "InSbS4", "space_group": "P2/m", "property": "Seebeck coefficient against doping and temperature", "of": {"carriers": "holes"}, "method": {"name": "Boltzmann equation at a constant relaxation time, on r²SCAN's bands with spin–orbit coupling and without rVV10", "program": "The DFT code and BoltzTraP2 26.3.1", "known_error": "In our tests on 18 doped crystals with gaps under 1 eV in r²SCAN, it missed 76 measured coefficients by 24 μV/K in the median, and nine in ten by under 100."}, "notes": ["BoltzTraP2 interpolated the bands from 522 k-points that symmetry leaves distinct, and misses further points near the edges by about 2 meV.", "The undoped values hang on the gap, and the coefficient above all on the assumption that electrons and holes have the same relaxation time. At 300 K they hold only for a perfect crystal, since a real one's defects can outnumber so few carriers. At 300 K the coefficient can be tens of μV/K off, since the sums count no state over 18 kT from the Fermi level.", "Each mass is that of one parabolic band with as many holes and the same conductivity or Seebeck coefficient. Those are of the holes alone, and count the undoped crystal's own among them.", "The values without an axis are for grains of all orientations side by side. In so low a symmetry the axes are the conductivity's principal ones, which are found anew at each doping and temperature.", "While one sign of carrier conducts, the coefficient depends on how the relaxation time changes with energy, and not on its length. The second set of values has scattering in proportion to the density of states, which in doped crystals missed measurements by more, nearly always falling short, and sometimes had the wrong sign.", "Doping only moves the Fermi level in the static crystal's bands, which is crude at 10²¹ per cm³. Phonon drag and polarons are left out, and whether the crystal can be so doped or so heated isn't calculated.", "The remaining notes are on the crystal's structure and ground state.", "Without spin–orbit coupling, a narrow gap in r²SCAN+rVV10 of a compound of Sb, Te, Hg or Tl can be too wide as well as too narrow."], "caution": "Some of these results are doubtful; see the notes after them.", "values": {"net_doping_per_cm3": [1e+18, 1e+19, 1e+20, 1e+21], "seebeck_coefficient_microvolt_per_K": {"300 K": [540, 343, 160, 45], "600 K": [436, 442, 253, 112], "900 K": [-113, 213, 329, 174]}, "seebeck_coefficient_with_scattering_by_density_of_states_microvolt_per_K": {"300 K": [485, 289, 112, -28], "600 K": [220, 368, 181, 11], "900 K": [-280, -49, 226, 62]}, "seebeck_coefficient_by_axis_microvolt_per_K": {"best conducting": {"300 K": [540, 344, 160, 38], "600 K": [546, 434, 243, 82], "900 K": [93, 336, 302, 129]}, "second": {"300 K": [535, 339, 156, 65], "600 K": [59, 458, 277, 176], "900 K": [-352, -104, 379, 247]}, "third": {"300 K": [542, 346, 161, 100], "600 K": [245, 494, 329, 232], "900 K": [-113, 225, 435, 279]}}, "conductivity_over_relaxation_time_1e18_per_ohm_m_s": {"300 K": [0.034, 0.34, 3.3, 21], "600 K": [0.035, 0.27, 2.5, 17], "900 K": [0.29, 0.31, 1.8, 14]}, "conductivity_over_relaxation_time_by_axis_1e18_per_ohm_m_s": {"best conducting": {"300 K": [0.084, 0.84, 8.1, 51], "600 K": [0.076, 0.64, 6.1, 38], "900 K": [0.4, 0.58, 4.0, 28]}, "second": {"300 K": [0.012, 0.12, 1.2, 6.9], "600 K": [0.017, 0.099, 0.94, 7.4], "900 K": [0.35, 0.23, 0.82, 7.5]}, "third": {"300 K": [0.006, 0.06, 0.58, 3.9], "600 K": [0.011, 0.057, 0.55, 5.4], "900 K": [0.12, 0.13, 0.64, 6.5]}}, "undoped_seebeck_coefficient_microvolt_per_K": {"300 K": -133, "600 K": -124, "900 K": -151}, "undoped_seebeck_coefficient_with_scattering_by_density_of_states_microvolt_per_K": {"300 K": -436, "600 K": -337, "900 K": -296}, "undoped_seebeck_coefficient_by_axis_microvolt_per_K": {"best conducting": {"300 K": 474, "600 K": 213, "900 K": 50}, "second": {"300 K": -942, "600 K": -526, "900 K": -366}, "third": {"300 K": -355, "600 K": -232, "900 K": -151}}, "undoped_conductivity_over_relaxation_time_1e18_per_ohm_m_s": {"300 K": 3.1e-05, "600 K": 0.025, "900 K": 0.3}, "undoped_conductivity_over_relaxation_time_by_axis_1e18_per_ohm_m_s": {"best conducting": {"300 K": 4.8e-05, "600 K": 0.036, "900 K": 0.4}, "second": {"300 K": 3.2e-05, "600 K": 0.028, "900 K": 0.37}, "third": {"300 K": 1.3e-05, "600 K": 0.01, "900 K": 0.13}}, "undoped_carriers_of_each_sign_per_cm3": {"300 K": 400000000000000.0, "600 K": 3.5e+17, "900 K": 5e+18}, "fermi_level_below_the_valence_band_top_eV": {"300 K": [-0.1, -0.04, 0.04, 0.19], "600 K": [-0.26, -0.14, -0.01, 0.15], "900 K": [-0.33, -0.27, -0.1, 0.1]}, "conductivity_mass_in_electron_masses": {"300 K": [0.82, 0.83, 0.86, 1.4], "600 K": [1.1, 1.1, 1.1, 1.7], "900 K": [1.5, 1.5, 1.6, 2.0]}, "seebeck_mass_in_electron_masses": {"300 K": [1.4, 1.4, 1.4, 1.5], "600 K": [1.6, 1.6, 1.6, 2.1], "900 K": [2.0, 2.0, 2.1, 2.5]}, "highest_power_factor_over_relaxation_time_1e10_W_per_m_K2_s": {"300 K": 8.4, "600 K": 21, "900 K": 42}, "doping_at_that_power_factor_per_cm3": {"300 K": 1e+20, "600 K": 1e+21, "900 K": 1e+21}, "seebeck_coefficient_at_that_power_factor_microvolt_per_K": {"300 K": 141, "600 K": 112, "900 K": 174}, "gap_of_these_bands_eV": 0.59}, "structure": {"cell": {"a": 6.381, "b": 3.666, "c": 5.909, "beta": 89.8}, "sites": [["In", "1a", 0, 0, 0], ["Sb", "1e", 0.5, 0.5, 0], ["S", "2m", 0.3423, 0, 0.251], ["S", "2n", 0.1817, 0.5, 0.7544]], "relaxed_in": "r²SCAN+rVV10", "starting_structure": "a calculated one from the Alexandria database"}, "ground_state": {"method": "r²SCAN+rVV10", "program": "dft", "energy_above_hull_meV_per_atom": 66, "magnetic_order": "none"}, "notes_on_the_results": {"notes": ["The undoped crystal's own electrons and holes change the coefficient by 10 μV/K or more up to 10¹⁸ per cm³ at 600 K and up to 10¹⁹ at 900 K, and the second set's often at heavier doping and lower temperature too. Those values, of which some even have their sign reversed, hang on the gap, and on giving electrons and holes the same relaxation time. r²SCAN usually makes a gap too narrow. HSE06 gives these bands a gap of 1.13 eV.", "The bands have a gap of 0.59 eV, against a gap of 0.58 eV without spin–orbit coupling.", "Within 0.3 eV of their top, the valence bands have maxima at the zone-boundary point k = (0.5, 0, 0) (one valley) and at a point near k = (0.22, 0.18, 0.15) (4 valleys, 0.23 eV lower). Here k is in the reciprocal axes of the conventional cell. Valleys with a barrier of under 15 meV between them count as one.", "The highest power factor is sought among the dopings of 10¹⁷ to 10²¹ per cm³ that give the coefficient the carriers' own sign, and leave the Fermi level within 0.5 eV of the gap. At 600 and 900 K it is still rising at one of those limits."]}, "run_times": {"this_property": ["r²SCAN single point, 2 runs (6 atoms): 7 s (72 k-points) and 11 s (280 k-points) on 4 vCPUs (AMD EPYC).", "r²SCAN single point with band energies (6 atoms, 168 k-points, bands at 253 k-points): 6 s on 16 vCPUs (AMD EPYC).", "r²SCAN single point with band energies, 2 runs (6 atoms, 168 k-points): 6 s (bands at 39 k-points) and 7 s (bands at 10 k-points) on 4 vCPUs (AMD EPYC).", "r²SCAN+SOC single point with band energies, 3 runs (6 atoms, 144 k-points): from 13 s (bands at 84 k-points) to 17 s (bands at 226 k-points) on 16 vCPUs (AMD EPYC), summing to 45 s.", "BoltzTraP2, band interpolation and Boltzmann transport (6 atoms, 7 bands, 522 irreducible k-points): 7 s on 4 vCPUs (AMD EPYC).", "BoltzTraP2, band interpolation and search for valleys (6 atoms, 7 bands, 522 irreducible k-points): 5 s on 4 vCPUs (AMD EPYC).", "Together these used 16 vCPU-minutes."]}}